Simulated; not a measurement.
{"formula": "Ba2InNbO6", "space_group": "Fm-3m", "property": "point defect", "of": {"defect": "La on Ba's site"}, "method": {"name": "r²SCAN supercell at one k-point, searched from several starting structures in PBEsol, relaxed in VASP, given its energies by single points in our DFT code, corrected for its size, and set against HSE06's band edges", "program": "VASP 6.6.1 for the supercells' structures, with our DFT code for their energies, our DFT code for the band edges and the permittivity, and pydefect 0.10.1 for the correction", "known_error": "Twenty donors' levels were 0.15 eV from measured ones on average, but the seven deeper than 0.1 eV were 0.4 off and the worst 1.4; formation energies were 0.5 eV off for Schottky and Frenkel pairs, nearly all in halides, and a like calculation of neutral oxygen vacancies was 0.8 eV off. All those tests but the oxygen vacancies' had VASP's energies for the supercells, and not our DFT code's. The cells weren't relaxed again in our DFT code, which would usually change the energies only slightly. A capture's relaxation and emission peak are more sensitive to that."}, "notes": ["Charges from +1 to −1 were calculated, in a supercell of 60 atoms whose images lie 10.2 Å apart. There, at one mean-value k-point, away from Γ, VASP relaxed eleven defect structures with PBEsol, and then, with r²SCAN, the best at each charge that the defect held. A relaxation stops, often at its first step in the second functional, once it is predicted to gain under 4 meV more in the first or 8 meV in the second, and that gain is counted. One that runs out of steps may have up to 50 meV left. The size correction (after Kumagai and Oba) uses a static permittivity of 29.", "Only the nearest neighbours are listed, so longer bonds may be left out. In such a compound of Nb, HSE06's gap may be too wide as well as too narrow, and the levels' depths err with it. The edges' error also passes into the formation energies of charged states, and of those with a shallow or localised carrier.", "The remaining notes are on the crystal's structure and ground state.", "In a wide-gap oxide of Ti, V, Nb, Ta, Mo or W, the gap in r²SCAN is typically 0 to 15% below the measured edge of absorption, by our tests."], "caution": "Some of these results are doubtful; see the notes after them.", "values": {"host_band_gap_eV": 5.12, "stable_charges": [1, 0], "further_charges_may_be_stable": true, "transition_levels": [{"charges": "+1/0", "above_valence_band_eV": 4.39, "below_conduction_band_eV": 0.73, "kind": "electron localised at the defect"}], "formation_energy_with_fermi_level_at_valence_band_top_eV": {"+1": -2.63, "0": 1.76}, "formation_energy_with_fermi_level_in_mid_gap_eV": -0.07, "growth_for_these_energies": {"favours_the_defect": "most", "chemical_potentials_from_elements_at_0_K_eV": {"La": -4.76, "Ba": -3.54}, "in_equilibrium_with": ["elemental In", "solid InO from Alexandria", "solid LaNbO₄ from the Materials Project", "solid La₃NbO₇ from the Materials Project"]}, "unpaired_electrons": {"+1": 0, "0": 1}, "capture_of_a_carrier": {"charge_before": 0, "captures": "hole", "zero_phonon_line_eV": 4.39, "relaxation_energy_eV": 0.85, "mean_phonon_energy_meV": 77, "huang_rhys_factor": 11.0, "classical_barrier_to_nonradiative_capture_eV": 3.66, "emission_peak_if_radiative_eV": 3.53, "emission_width_at_300_K_eV": 0.64}}, "structure": {"cell": {"a": 8.307}, "sites": [["Ba", "8c", 0.25, 0.25, 0.25], ["In", "4a", 0, 0, 0], ["Nb", "4b", 0.5, 0.5, 0.5], ["O", "24e", 0.2603, 0, 0]], "relaxed_in": "r²SCAN", "starting_structure": "a calculated one from the Materials Project"}, "ground_state": {"method": "r²SCAN", "program": "our DFT code", "energy_above_hull_meV_per_atom": 0, "magnetic_order": "none"}, "notes_on_the_results": {"notes": ["Aligned by the mean electrostatic potential, HSE06's valence-band top lies 0.76 eV below r²SCAN's, and its conduction-band bottom 0.37 eV above r²SCAN's, whose gap is 4.00 eV with the supercell's settings. Unless it is said below, a deep level stays put while those edges move, so its depth changes by that edge's shift.", "The formation energies and levels are from single points in our DFT code with r²SCAN, at the same k-point, on the structures that VASP relaxed: the perfect cell's and the defect's at charges of +1, 0 and −1, and also as the trapped electron distorts it. The elements' energies are our DFT code's too, as the chemical potentials are. The structures, the spins, the orbitals that decide which states count and the relaxation that follows a capture are VASP's. So are r²SCAN's own gap and band edges above, and the energy by which the perfect crystal traps a carrier, which therefore compares only roughly with the energies here.", "At the level (+1/0) the electron is localised on a single Nb (one with 6 O neighbours). Its energy is taken from the orbital that it fills, in the distorted cell with that orbital empty, since r²SCAN would spread it out, and moves with the conduction-band bottom from r²SCAN to HSE06. It isn't known whether the defect can turn negative, since no starting structure put a second electron into the first one's distortion.", "At a charge of +1, it has 12 O at 2.59 to 3.10 Å, where Ba had 12 O at 2.94 Å. At a charge of 0 the defect has the localised electron. 77% of its orbital is on one Nb. The Nb's 6 bonds to O, of 1.99 to 2.04 Å, lengthen by between 0.00 and 0.09 Å.", "At a charge of 0 the defect can capture a hole from the valence-band top, which frees 4.39 eV. The atoms then move, by 2.2 amu^½ Å in mass-weighted distance, and give 0.85 eV to phonons, so the emission peaks at 3.53 eV. Of that relaxation, 0.34 eV is the correction for the cell's size, mostly for the ions' polarisation beyond it. The motion and its forces are only those within the cell. By the forces that set off that motion, the phonons' mean energy is 77 meV, and so the Huang–Rhys factor is 11. That makes the band 0.61 eV wide at half its height in the cold, and 0.64 eV at 300 K. The two states' parabolas cross 3.7 eV up, which is the classical barrier to capture without light. Any error in HSE06's gap passes into these energies. Stiff modes rule the phonons' mean energy, so the Huang–Rhys factor is a lower bound. The hole is taken from its band's edge, though by this method it first traps itself in this crystal, by 0.41 eV, which would lower the zero-phonon line by as much. In our tests in GaN, this method's emission peaks were 0.15 to 0.9 eV too low.", "Where La has a partly filled d or f shell, its levels are less sure, since r²SCAN misplaces such a shell. At a charge of −1 the extra electrons spread widely from each of the search's usual starting structures that settled in PBEsol, whose conduction band lies too low. A DX centre isn't ruled out.", "By this method an electron also traps itself in the perfect crystal, by 0.55 eV, so no more than the rest of its depth binds it to the defect.", "O₂ is taken as no richer than at 1000 K and 1 bar, and all else is at 0 K. With the Fermi level less than 2.63 eV above the valence-band top its energy is below zero, so it would form until it had pushed the Fermi level back."]}, "run_times": {"this_property": ["Our DFT code, r²SCAN single point, 6 runs: from 7 s (10 atoms, 4×4×4 k-mesh) to 99 s (60 atoms, 1 k-point, spin-polarised) on 4 vCPUs, summing to 5.2 min.", "Our DFT code, HSE06 single point (10 atoms, 4×4×4 k-mesh): 28 s on 16 vCPUs (AMD EPYC).", "Our DFT code, r²SCAN single point with band energies, 2 runs (10 atoms, 5×5×5 k-mesh): 13 s (bands at 4 k-points) and 13 s (bands at 16 k-points) on 4 vCPUs.", "Our DFT code, r²SCAN DFPT Γ-point phonons, permittivity and Born charges with their ground state (10 atoms, 4×4×4 k-mesh, further k-points of its own for the field's response): 39 s on 4 vCPUs (AMD EPYC).", "pydefect, finite-size charge corrections, 19 runs: 2 to 4 s each on 4 vCPUs (AMD EPYC), summing to 41 s.", "Its runs, timed or not, include those on the perfect crystal, and any on an element, but not those behind its hull of competing phases."]}}